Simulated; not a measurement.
{"series": "Core levels after adsorption of the hydrogen halides on Ru(0001), with a quarter layer of O in hcp hollows (2×2)", "what_changes": "the halogen", "about": "These values are gathered from the members' own records, and the series may have further members that aren't given here. A pair of members is compared in the methods that have both. The methods disagree on it if two put it in opposite orders, each by more than any stated margin, and it's otherwise too close to tell if one is within that margin. Signs are counted likewise. A percentage is null where the mean size is within the margin. Agreement between methods doesn't show that they're right.", "quantities": [{"quantity": "shift of the named atom's line from the free molecule's, in eV", "methods_and_checks": ["Plane-wave PAW DFT in VASP 6.6.1, as the difference of total energies with and without a core hole, corrected on a surface for the hole's periodic images. Each functional takes the same structure, which r²SCAN+rVV10 in our DFT code relaxed, mostly from a learned potential's proposal. Each element's binding energies are tied to one measured line, so the functionals' agreement on their size shows little, and it's their changes between members that test them. The runs have a frozen core, and on our test molecules r²SCAN's 2p shifts of Al, Si, P and S were on average 6 to 7% larger than all-electron PySCF's, by up to 0.6 eV, and some metals' were off by as large a share or more. A small shift whose initial- and final-state parts nearly cancel can be off by a larger one. A member with unlike atoms of an element gives the sort that its note names. Unless the quantity names an element, that atom can be of another element from one member to the next, as the one that binds comes first. Outside metals each face has its own zero, its vacuum level, so a change of binding energy between faces includes that of their potentials, and spectra wouldn't show it as it stands. Members can differ in their site and coverage, and their own records have the known errors."], "members": [{"member": "HF", "note": "1s of F in HF, bonded to H, and to Ru of the surface; counted from free HF's F bonded to H; its sort is unchecked against measurements", "r²SCAN": -2.65, "RPBE": -2.93, "PBEsol": -2.75}, {"member": "HCl", "note": "2p3/2 of Cl in HCl, bonded to H, and to Ru of the surface; counted from free HCl's Cl bonded to H", "r²SCAN": -1.82, "RPBE": -2.01, "PBEsol": -1.83}, {"member": "HBr", "note": "3d5/2 of Br in HBr, bonded to H, and to Ru of the surface; counted from free HBr's Br bonded to H; its own record has a doubt", "r²SCAN": -1.63, "RPBE": -1.8, "PBEsol": -1.62}, {"member": "HI", "note": "3d5/2 of I in HI, bonded to H, and to Ru of the surface; counted from free HI's I bonded to H; its sort is unchecked against measurements", "r²SCAN": -1.59, "RPBE": -1.8, "PBEsol": -1.57}], "agreement": {"margin": 0.1, "all methods": {"on_each_member's_sign": {"agree": 4, "disagree": 0}, "on_each_pair's_order": {"agree": 5, "disagree": 0, "too_close_to_tell": 1}}, "RPBE against r²SCAN": {"on_each_member's_sign": {"agree": 4, "disagree": 0}, "on_each_pair's_order": {"agree": 5, "disagree": 0, "too_close_to_tell": 1}, "mean_difference": -0.213, "mean_absolute_difference_as_percent_of_the_mean_size": 11.1, "mean_absolute_difference_in_changes_between_members_as_percent_of_their_mean_size": 10.4}, "PBEsol against r²SCAN": {"on_each_member's_sign": {"agree": 4, "disagree": 0}, "on_each_pair's_order": {"agree": 5, "disagree": 0, "too_close_to_tell": 1}, "mean_difference": -0.02, "mean_absolute_difference_as_percent_of_the_mean_size": 1.8, "mean_absolute_difference_in_changes_between_members_as_percent_of_their_mean_size": 11.3}}}, {"quantity": "shift from the substrate's own line, of a surface atom that the species has changed, in eV", "methods_and_checks": ["Plane-wave PAW DFT in VASP 6.6.1, as the difference of total energies with and without a core hole, corrected on a surface for the hole's periodic images. Each functional takes the same structure, which r²SCAN+rVV10 in our DFT code relaxed, mostly from a learned potential's proposal. Each element's binding energies are tied to one measured line, so the functionals' agreement on their size shows little, and it's their changes between members that test them. The runs have a frozen core, and on our test molecules r²SCAN's 2p shifts of Al, Si, P and S were on average 6 to 7% larger than all-electron PySCF's, by up to 0.6 eV, and some metals' were off by as large a share or more. A small shift whose initial- and final-state parts nearly cancel can be off by a larger one. A member with unlike atoms of an element gives the sort that its note names. Unless the quantity names an element, that atom can be of another element from one member to the next, as the one that binds comes first. Outside metals each face has its own zero, its vacuum level, so a change of binding energy between faces includes that of their potentials, and spectra wouldn't show it as it stands. Members can differ in their site and coverage, and their own records have the known errors."], "members": [{"member": "HF", "note": "3d5/2 of surface Ru bonded to 9 Ru, and to F of the species; its sort is unchecked against measurements", "r²SCAN": -0.4, "RPBE": -0.38, "PBEsol": -0.35}, {"member": "HCl", "note": "3d5/2 of surface Ru bonded to 9 Ru, and to Cl of the species", "r²SCAN": -0.39, "RPBE": -0.36, "PBEsol": -0.33}, {"member": "HBr", "note": "3d5/2 of surface Ru bonded to 9 Ru, and to Br of the species; its own record has a doubt", "r²SCAN": -0.4, "RPBE": -0.37, "PBEsol": -0.34}, {"member": "HI", "note": "3d5/2 of surface Ru bonded to 9 Ru, and to I of the species; its sort is unchecked against measurements", "r²SCAN": -0.41, "RPBE": -0.37, "PBEsol": -0.35}], "agreement": {"margin": 0.1, "all methods": {"on_each_member's_sign": {"agree": 4, "disagree": 0}, "on_each_pair's_order": {"agree": 0, "disagree": 0, "too_close_to_tell": 6}}, "RPBE against r²SCAN": {"on_each_member's_sign": {"agree": 4, "disagree": 0}, "on_each_pair's_order": {"agree": 0, "disagree": 0, "too_close_to_tell": 6}, "mean_difference": 0.03, "mean_absolute_difference_as_percent_of_the_mean_size": 7.5, "mean_absolute_difference_in_changes_between_members_as_percent_of_their_mean_size": null}, "PBEsol against r²SCAN": {"on_each_member's_sign": {"agree": 4, "disagree": 0}, "on_each_pair's_order": {"agree": 0, "disagree": 0, "too_close_to_tell": 6}, "mean_difference": 0.0575, "mean_absolute_difference_as_percent_of_the_mean_size": 14.4, "mean_absolute_difference_in_changes_between_members_as_percent_of_their_mean_size": null}}}]}